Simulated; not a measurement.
{"formula": "TaNb4Al", "space_group": "C2/m", "property": "relaxed structure and formation energy", "method": {"name": "r²SCAN", "program": "dft", "known_error": "On alloys and other crystals with few anions or none in our tests, it missed measured formation enthalpies by 0.05 eV per atom and volumes by 1.5% on average. Its competing phases and elements may have used any of our builds. Put on one zero, their energies agreed within 0.13 meV per atom in nine of ten, but about one magnetic run in fifty ended in another state."}, "notes": ["A learned potential took the relaxation's first steps, and DFT finished it. No distortion of lower symmetry was looked for, except any that an order of spins or orbitals brings, so the crystal may be unstable against one.", "The values with spin–orbit coupling rest on a further run, with no atom moved. All the others leave it out.", "The hull is built from a list of measured and predicted phases of these elements, in the same method. Most of those were relaxed by a learned potential and then loosely by DFT, which in a few left the potential's cell as it was.", "In our tests the cohesive energies of 22 transition metals missed by 0.4 eV per atom on average, and a compound carries its elements' errors in proportion.", "The states at the Fermi level are averaged over about 0.1 eV.", "A label such as Nb1 counts that element's sites, in the structure's order.", "The formation energy is relative to bcc Ta, bcc Nb and fcc Al.", "Our list of phases has no other structure of this formula, so none was compared."], "structure": {"cell": {"a": 10.276, "b": 3.485, "c": 6.164, "beta": 104.71}, "sites": [["Ta", "2a", 0, 0, 0], ["Nb", "4i", 0.3325, 0, 0.6724], ["Nb", "4i", 0.3368, 0, 0.177], ["Al", "2c", 0, 0, 0.5]], "relaxed_in": "r²SCAN", "before_relaxation": {"source": "a calculated one from the Alexandria database", "space_group": "C2/m", "cell": {"a": 10.312, "b": 3.482, "c": 6.216, "beta": 104.73}, "sites": [["Ta", "2a", 0, 0, 0], ["Nb", "4i", 0.3327, 0, 0.6738], ["Nb", "4i", 0.3365, 0, 0.1771], ["Al", "2c", 0, 0, 0.5]]}}, "values": {"formation_energy_eV_per_atom": -0.079, "energy_above_hull_meV_per_atom": 98, "cohesive_energy_eV_per_atom": 6.29, "band_gap_eV": 0.0, "states_at_fermi_level_per_eV_per_atom": 0.74, "unenhanced_sommerfeld_coefficient_mJ_per_K2_per_mol_of_atoms": 1.73, "density_g_per_cm3": 9.02, "volume_Å3_per_atom": 17.79, "magnetic_order": "none", "formation_energy_with_spin_orbit_eV_per_atom": -0.079, "band_gap_with_spin_orbit_eV": 0.0, "states_at_fermi_level_with_spin_orbit_per_eV_per_atom": 0.74, "dimensions_of_bonding": 3, "is_polar": false, "nearest_neighbours_Å": {"Nb–Nb": 2.78, "Ta–Nb": 2.82, "Nb–Al": 2.84}, "neighbours": {"Ta": "10 Nb (4 at 2.82, 4 at 2.88 and 2 at 3.35 Å), 2 Al at 3.08 Å and 2 Ta at 3.48 Å", "Nb1": "9 Nb at 2.78 to 3.48 Å, 3 Al (2 at 2.84 and 1 at 3.31 Å) and 2 Ta at 2.88 Å", "Nb2": "9 Nb at 2.78 to 3.48 Å, 3 Ta (2 at 2.82 and 1 at 3.35 Å) and 2 Al at 2.85 Å", "Al": "10 Nb (4 at 2.84, 4 at 2.85 and 2 at 3.31 Å) and 2 Ta at 3.08 Å"}, "shortest_distances_of_other_pairs_Å": {"Al–Al": 3.48}, "lowest_mixture_of_other_formulas": [{"formula": "TaNb6Al", "space_group": "Pm-3", "share_of_atoms": 0.648, "formation_energy_eV_per_atom": -0.133, "structure_is_from": "Alexandria"}, {"formula": "Nb2Al", "space_group": "P4_2/mnm", "share_of_atoms": 0.2, "formation_energy_eV_per_atom": -0.349, "structure_is_from": "the Materials Project"}, {"formula": "Ta9Nb5Al2", "space_group": "P1", "share_of_atoms": 0.152, "formation_energy_eV_per_atom": -0.139, "structure_is_from": "our own calculations"}], "energy_above_that_mixture_meV_per_atom": 98}, "notes_on_the_results": {"notes": ["No lower state came from starting with parallel or opposed spins."]}, "run_times": {"relaxation_and_ground_state": ["The learned potential PET-MAD, first guess at the structure, which DFT may not use (6 atoms): 14 s on 4 vCPUs (AMD EPYC).", "r²SCAN single point, 10 runs (6 atoms): from 10 s (360 k-points, light settings) to 34 s (300 k-points, spin-polarised, light settings) on 4 vCPUs, summing to 3.4 min.", "r²SCAN single point, 2 runs (12 atoms, 180 k-points, spin-polarised, light settings): 10 to 11 s each on 16 vCPUs (Intel Xeon).", "r²SCAN relaxation, 2 runs (6 atoms): 13 s (392 k-points, 9 steps) and 27 s (784 k-points, 8 steps) on 16 vCPUs (Intel Xeon).", "r²SCAN single point with band energies (6 atoms, 480 k-points, bands at 593 k-points): 10 s on 16 vCPUs (Intel Xeon).", "r²SCAN single point with density of states (6 atoms, 225 k-points, 1,800-point k-mesh for the density of states): 8 s on 16 vCPUs (Intel Xeon).", "r²SCAN+SOC single point with density of states (6 atoms, 225 k-points, 1,800-point k-mesh for the density of states): 33 s on 16 vCPUs (Intel Xeon).", "Together these used 45 vCPU-minutes."]}}